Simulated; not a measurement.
{"formula": "Nb2Mn4Al3C3", "space_group": "C2/c", "property": "relaxed structure and formation energy", "method": {"name": "r²SCAN", "program": "dft", "known_error": "On magnetic metals in our tests, it missed measured formation enthalpies by 0.08 eV per atom and volumes by 2% on average. Its competing phases and elements may have used any of our builds. Put on one zero, their energies agreed within 0.13 meV per atom in nine of ten, but about one magnetic run in fifty ended in another state."}, "notes": ["A learned potential took the relaxation's first steps, and DFT finished it. No distortion of lower symmetry was looked for, except any that an order of spins or orbitals brings, so the crystal may be unstable against one.", "The hull is built from a list of measured and predicted phases of these elements, in the same method. Most of those were relaxed by a learned potential and then loosely by DFT, which in a few left the potential's cell as it was.", "In our tests the cohesive energies of 22 transition metals missed by 0.4 eV per atom on average, and a compound carries its elements' errors in proportion.", "The states at the Fermi level are averaged over about 0.1 eV.", "A label such as Mn1 counts that element's sites, in the structure's order.", "Our list of phases has no other structure of this formula, so none was compared.", "A non-collinear magnetic order, of which none was calculated, may be lower.", "r²SCAN can give a metal moments that are too large, or that the real one lacks, and can choose the wrong order."], "structure": {"cell": {"a": 8.935, "b": 5.15, "c": 12.868, "beta": 103.29}, "sites": [["Nb", "8f", 0.0462, 0.0875, 0.8905], ["Mn", "8f", 0.11, 0.4105, 0.0787], ["Mn", "8f", 0.2243, 0.4127, 0.4207], ["Al", "4e", 0, 0.4332, 0.25], ["Al", "8f", 0.2402, 0.1529, 0.2496], ["C", "4c", 0.25, 0.25, 0], ["C", "8f", 0.0829, 0.2493, 0.5002]], "relaxed_in": "r²SCAN", "before_relaxation": {"source": "a calculated one from the Open Quantum Materials Database", "space_group": "C2/c", "cell": {"a": 8.846, "b": 5.117, "c": 12.635, "beta": 103.53}, "sites": [["Nb", "8f", 0.046, 0.0834, 0.8872], ["Mn", "8f", 0.1079, 0.4141, 0.0762], ["Mn", "8f", 0.2256, 0.4177, 0.4239], ["Al", "4e", 0, 0.4343, 0.25], ["Al", "8f", 0.2403, 0.1553, 0.2496], ["C", "4c", 0.25, 0.25, 0], ["C", "8f", 0.0841, 0.252, 0.5004]]}}, "values": {"formation_energy_eV_per_atom": -0.337, "energy_above_hull_meV_per_atom": 52, "cohesive_energy_eV_per_atom": 5.29, "band_gap_eV": 0.0, "states_at_fermi_level_per_eV_per_atom": 0.42, "unenhanced_sommerfeld_coefficient_mJ_per_K2_per_mol_of_atoms": 0.99, "density_g_per_cm3": 6.02, "volume_Å3_per_atom": 12.01, "magnetic_order": "antiferromagnetic", "kind_of_order_is_decided_in_this_method": true, "net_moment_μB_per_formula_unit": 0.0, "dimensions_of_bonding": 3, "is_polar": false, "nearest_neighbours_Å": {"Mn–C": 1.96, "Nb–C": 2.18, "Al–Al": 2.58}, "neighbours": {"Nb": "3 C (1 at 2.18, 1 at 2.20 and 1 at 2.21 Å), 8 Mn at 2.89 to 3.01 Å, 6 Al at 3.03 to 3.21 Å and 2 Nb at 3.24 and 3.52 Å", "Mn1": "3 C (1 at 1.96, 1 at 1.97 and 1 at 2.01 Å), 3 Al (1 at 2.60, 1 at 2.61 and 1 at 2.62 Å), 5 Mn at 2.64 to 2.99 Å and 4 Nb (1 at 2.89, 1 at 2.99 and 2 at 3.01 Å)", "Mn2": "3 C (1 at 1.97, 1 at 1.99 and 1 at 2.00 Å), 3 Al (1 at 2.60 and 2 at 2.61 Å), 5 Mn (2 at 2.60 to 2.64 and 3 at 2.96 to 2.99 Å) and 4 Nb at 2.94 to 3.01 Å", "Al1 and Al2": "4 Al at 2.58 to 2.59 Å, 4 Mn at 2.60 to 2.62 Å and 4 Nb at 3.03 to 3.21 Å", "C1 and C2": "4 Mn at 1.96 to 2.01 Å and 2 Nb at 2.18 to 2.21 Å [CMn₄Nb₂ octahedron, angles 82 to 98°]"}, "lowest_mixture_of_other_formulas": [{"formula": "MnAl", "space_group": "P4/mmm", "share_of_atoms": 0.333, "formation_energy_eV_per_atom": -0.324, "structure_is_from": "the Materials Project"}, {"formula": "Mn2AlC", "space_group": "P6_3/mmc", "share_of_atoms": 0.333, "formation_energy_eV_per_atom": -0.203, "structure_is_by_analogy": true}, {"formula": "Nb6C5", "space_group": "C2/m", "share_of_atoms": 0.306, "formation_energy_eV_per_atom": -0.699, "structure_is_from": "the Materials Project"}, {"formula": "C", "share_of_atoms": 0.028}], "energy_above_that_mixture_meV_per_atom": 52}, "notes_on_the_results": {"notes": ["Through its 3 C, Nb shares edges with 1 Nb and 2 Mn, and corners with 1 Nb (Nb–C–Nb 180°) and 8 Mn. Through its 3 C, each Mn shares edges with 1 Nb and 2 Mn, and corners with 4 Nb and 5 Mn (Mn–C–Mn 97 to 180°). That count leaves out Al.", "The formation energy is relative to bcc Nb, antiferromagnetic δ-Mn (lower in r²SCAN than its usual form), fcc Al and graphite."]}, "run_times": {"relaxation_and_ground_state": ["The learned potential PET-OMat, first guess at the structure, which DFT may not use (24 atoms): 7 s on 4 vCPUs (Intel Xeon).", "r²SCAN single point (24 atoms, 36 k-points, spin-polarised): 35 s on 4 vCPUs (AMD EPYC).", "r²SCAN single point, 64 runs: from 13 s (24 atoms, 192 k-points, light settings) to 2.4 min (48 atoms, 192 k-points, spin-polarised) on 16 vCPUs (AMD EPYC), summing to 47 min.", "r²SCAN relaxation, 7 runs: from 26 s (24 atoms, 147 k-points, 7 steps) to 86 s (48 atoms, 80 k-points, spin-polarised, 6 steps) on 16 vCPUs (AMD EPYC), summing to 6.5 min.", "r²SCAN single point with band energies (48 atoms, 192 k-points, bands at 132 k-points, spin-polarised): 3.8 min on 16 vCPUs (AMD EPYC).", "Together these used 15 vCPU-hours."]}}